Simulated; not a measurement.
{"formula": "V5O9", "space_group": "P-1", "property": "a calculation that gave no result", "of": "relaxed structure and ground state", "method": {"name": "MS2", "program": "VASP 6.6.1", "in_general": "The crystal is relaxed with density functional theory in VASP, a plane-wave PAW code, using MS2, a meta-GGA functional, with spin. DFT starts from a learned potential's guess (PET-MAD or PET-OMat) where that lies near the starting structure, and from the starting structure too where the guess goes far. A few collinear magnetic orders are tried wherever a moment survives, and the relaxation keeps the starting symmetry unless such an order lowers it. All this is at 0 K, for perfectly ordered crystals, without zero-point energy, spin–orbit coupling, a Hubbard U or long-range dispersion forces. VASP gives the energies, forces and stresses, and our own optimiser moves the atoms and the cell, with the stress corrected for the finite cutoff. In our tests, runs on one structure settled in states up to 0.17 eV per atom apart, and volumes were up to 8% too small."}, "notes": ["Its times may leave out other runs that it had begun."], "structure": {"relaxed_in": null, "starting_structure": "a measured one from the Crystallography Open Database", "before_relaxation": {"space_group": "P-1", "cell": {"a": 5.472, "b": 7.002, "c": 8.352, "alpha": 69.5, "beta": 75.09, "gamma": 71.01}, "sites": [["V", "1a", 0, 0, 0], ["V", "1c", 0, 0.5, 0], ["V", "2i", 0.2776, 0.1763, 0.5753], ["V", "2i", 0.2829, 0.6731, 0.5795], ["V", "2i", 0.3466, 0.6634, 0.203], ["V", "2i", 0.35, 0.1549, 0.208], ["O", "2i", 0.0272, 0.6879, 0.7593], ["O", "2i", 0.063, 0.7005, 0.4184], ["O", "2i", 0.085, 0.6939, 0.0793], ["O", "2i", 0.2566, 0.9657, 0.1373], ["O", "2i", 0.2822, 0.9892, 0.8004], ["O", "2i", 0.3109, 0.9667, 0.4596], ["O", "2i", 0.3743, 0.3509, 0.977], ["O", "2i", 0.4056, 0.3499, 0.3226], ["O", "2i", 0.4173, 0.3655, 0.6333]]}}, "notes_on_the_results": {"notes": ["It was stopped before it finished."]}, "run_times": {"this_calculation": ["The learned potential PET-OMat, first guess at the structure, which DFT may not use (28 atoms): 11 s on 4 vCPUs (AMD EPYC).", "VASP, MS2 single point, 48 runs: from 7.2 min (28 atoms, 36 k-points, light settings) to 3.7 h (56 atoms, 20 k-points, spin-polarised, light settings) on 16 vCPUs, summing to 31 h.", "The learned potential PET-OMat, finite-difference Hessian to precondition DFT's relaxation, 6 runs (28 atoms): 15 to 17 s each on 4 vCPUs, summing to 96 s.", "VASP, MS2 relaxation, 6 runs (28 atoms, spin-polarised): from 2.0 h (48 k-points, 9 steps) to 7.6 h (48 k-points, 10 steps) on 32 vCPUs, summing to 24 h.", "VASP, MS2 single point, unfinished (28 atoms, 90 k-points, spin-polarised): 6.0 h on 16 vCPUs (AMD EPYC).", "Together these used 1355 vCPU-hours."]}}